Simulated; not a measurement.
{"material": "amorphous SiO₂/largely crystalline HfO₂ with an oxide layer of 50% Gd and 50% Ta", "family": "dipole layers between amorphous silica and largely crystalline hafnia", "design": {"dopant": "Gd", "codopant": "Ta", "share": 50}, "added_cations_1e14_per_cm2": {"Gd": 3.63, "Ta": 3.63}, "method": "Learned potentials made this structure. NEP89 quenched the two films, and PET-MAD relaxed them, and then, with every mass set to 25 u, melted the middle of the stack at 5000 K, held it at 3200 K for 4.5 ps, cooled it to 1400 K in 9 ps and then to 100 K, and relaxed it. r²SCAN in VASP at 420 eV (PAW, Γ point, dipole correction) then relaxed it for up to 12 steps, towards 0.12 eV/Å. Atoms tagged 0 stayed where the potentials put them, and those tagged 2 moved as one body. A threshold shift is the vacuum step of a blank, which is the same stack with a layer of HfO₂, less this stack's. The learned potential is poor for open 4f shells, so it melted Y in place of Gd, and only the DFT relaxation tells the two apart. There Gd is trivalent, with its 4f electrons held in the core, so their levels are left out of the gap. Our DFT code has no PAW file of Eu, Gd or Yb with 4f in the core, so VASP calculated these cells. The undoped ones are our DFT code's.", "check_against_measurements": "This method missed its check: for six elements, differences between mean shifts were 0.32 V off, where 0.25 was allowed and predicting no change gives 0.44. That supports a large change's direction, and not its size. The other quantities are unchecked. Measured with Gd alone, in other stacks: about −0.35 V from a cap of unknown dose, though +0.11 V without the gate's silicon overlayer (Caraveo-Frescas et al., Applied Physics Letters, 2012).", "limits": "There is no silicon channel, gate metal or fixed charge, and the layer was put at the interface by hand. The potentials have no explicit long-range electrostatics. PET-MAD's energies favour large dipoles more than r²SCAN's do, so it probably exaggerates differences between layers. The slab's free faces can set its gap. The melt's height is fixed by an assumed volume for each oxide, which the added thickness mostly repeats.", "note": "This is one small glass. Its step scatters from glass to glass by 0.6 to 1.2 V, depending on the layer, so only the mean of many is a prediction. A state's shares are of its weight inside VASP's PAW spheres, and another division would give other shares.", "zero_of_the_shifts": "The blank only adds HfO₂ to HfO₂, which should shift nothing, yet its vacuum step lies 0.26 ± 0.05 V from that of the stack with no layer, for an unknown cause. So the zero of these shifts is unsure by about that much, and those from the blank were mostly more negative than the measured ones. This layer's mean shift is negative from the blank and positive from the stack with no layer, so the calculation doesn't show which way it moves a threshold.", "threshold_shift_of_all_cells_V": {"mean": -0.164, "standard_error": 0.07, "cells": 128, "mean_from_the_stack_with_no_layer": 0.1}, "r2SCAN": {"vacuum_step_hafnia_less_silica_eV": -1.944, "slab_gap_eV": 3.641, "highest_filled_state_shares": {"O": 0.94, "Si": 0.01, "Hf": 0.0, "Ta": 0.0, "Gd": 0.05}, "lowest_empty_state_shares": {"O": 0.14, "Si": 0.01, "Hf": 0.12, "Ta": 0.72, "Gd": 0.02}, "threshold_shift_V": 0.482, "largest_force_left_eV_per_angstrom": 0.111, "dopants": {"Gd": {"effective_coordination_number": 5.71, "oxygen_bond_angstrom": 2.281, "share_of_its_oxygens_on_Si": 0.17, "share_of_its_oxygens_on_Hf": 0.78}, "Ta": {"effective_coordination_number": 4.29, "oxygen_bond_angstrom": 1.899, "share_of_its_oxygens_on_Si": 0.24, "share_of_its_oxygens_on_Hf": 0.59}}, "Si_O_Si_bridges": 42, "oxygens_on_one_Si": 12, "O_O_bonds": 0}, "structure_from_the_learned_potentials": {"cell_angstrom": [10.5, 10.5, 30.0], "elements": "O Si O O O O O O O O O O O Si Si Si O O Si Si O O O O Si Si O Si Si O Si O Si O O O O Si O Si Si O O O Si O O O O O Si O O O O O O O Si O Si O Si O O Si Si Si Si O O O Hf O O Hf Hf O O O O O O O O O O O O Hf O O O Hf O Hf O O O O O O Hf O Hf O O Hf Hf Hf O O Hf O O O Hf Hf O O O O Hf O Hf Hf O Hf O Hf O Hf O O Hf Hf O O O Hf O O O Hf Ta O Gd O Gd O O O O O O Ta Gd O O O O Ta Ta Gd O O O O", "tags": "011001110001000011001101111100011001001110000010100101100001111000110011111211222221112122211112112122211122112122221122112121221122211222111212111111111111111111111111", "positions_angstrom": [[9.02, 7.674, 6.291], [7.012, 9.528, 14.419], [2.899, 7.526, 10.969], [6.569, 7.898, 8.901], [5.704, 0.952, 7.942], [2.198, 9.073, 12.932], [9.629, 7.951, 13.247], [8.404, 10.227, 15.011], [7.184, 9.766, 6.353], [5.627, 4.313, 5.725], [6.888, 3.154, 7.61], [2.621, 1.264, 12.682], [9.786, 10.264, 6.25], [10.114, 6.482, 6.629], [3.222, 9.884, 6.571], [6.782, 3.162, 5.981], [1.967, 3.173, 18.942], [0.479, 7.657, 15.929], [4.653, 4.762, 6.99], [9.652, 3.538, 6.265], [5.76, 6.042, 10.613], [0.22, 7.146, 10.856], [3.261, 10.345, 8.123], [5.896, 2.809, 9.947], [6.622, 5.711, 11.945], [1.724, 6.79, 10.148], [1.937, 9.826, 10.386], [9.328, 7.37, 11.731], [9.175, 4.836, 8.887], [6.327, 1.685, 5.491], [5.993, 0.391, 6.419], [6.762, 10.156, 10.256], [2.904, 9.061, 11.51], [0.166, 2.249, 6.124], [3.303, 5.57, 6.566], [0.089, 4.757, 12.712], [5.41, 5.811, 7.956], [2.508, 6.942, 6.983], [4.44, 9.664, 11.475], [5.521, 2.924, 11.507], [7.64, 8.951, 9.579], [2.224, 7.022, 8.576], [3.272, 8.268, 6.491], [9.987, 6.098, 8.221], [8.67, 9.215, 6.781], [1.891, 0.118, 5.95], [8.483, 8.405, 10.834], [4.352, 3.371, 7.827], [5.822, 1.429, 12.074], [10.084, 5.055, 5.819], [0.534, 0.724, 6.653], [9.76, 4.325, 10.284], [1.067, 7.062, 6.272], [1.82, 0.588, 18.465], [6.449, 4.087, 12.186], [8.748, 9.251, 8.403], [8.274, 3.358, 5.41], [9.363, 3.619, 7.849], [5.638, 2.512, 8.416], [2.85, 1.656, 9.92], [5.898, 10.356, 11.63], [5.807, 6.608, 13.013], [0.575, 4.35, 11.212], [4.597, 10.316, 5.851], [0.81, 0.624, 8.283], [6.348, 6.304, 9.156], [2.682, 2.249, 11.439], [2.609, 0.186, 17.069], [2.168, 0.381, 9.172], [7.698, 5.417, 9.151], [6.758, 9.69, 12.85], [1.743, 5.198, 10.471], [6.25, 3.744, 16.623], [8.671, 7.841, 17.039], [6.008, 8.962, 18.549], [2.011, 0.678, 24.158], [1.918, 9.87, 20.406], [0.534, 5.742, 19.828], [3.76, 7.077, 24.59], [3.76, 9.884, 24.53], [7.259, 9.886, 24.538], [7.262, 1.828, 24.588], [3.761, 4.635, 24.535], [8.701, 6.512, 19.379], [5.528, 0.896, 19.009], [3.842, 1.334, 17.131], [9.001, 4.682, 22.582], [3.906, 8.712, 20.802], [9.01, 7.403, 22.774], [9.01, 0.681, 24.16], [5.509, 9.93, 22.576], [1.22, 4.266, 15.437], [1.734, 0.164, 15.773], [3.739, 2.102, 19.164], [0.09, 8.745, 20.912], [2.011, 5.929, 24.162], [5.852, 6.492, 19.614], [4.144, 4.064, 16.489], [9.0, 9.93, 22.576], [9.166, 5.737, 15.063], [7.259, 4.637, 24.544], [5.51, 4.681, 22.581], [5.512, 0.68, 24.162], [3.602, 6.339, 14.842], [5.341, 4.788, 20.416], [3.801, 3.376, 20.906], [3.761, 1.825, 24.588], [0.262, 3.266, 23.062], [0.166, 1.974, 19.037], [1.983, 4.575, 20.452], [2.009, 4.677, 22.58], [7.258, 3.911, 20.823], [3.763, 8.515, 23.059], [2.012, 2.151, 22.77], [5.511, 7.402, 22.777], [2.008, 9.926, 22.575], [5.66, 9.961, 20.5], [9.199, 4.837, 20.382], [0.259, 9.885, 24.528], [0.262, 7.077, 24.588], [5.478, 7.057, 16.78], [8.974, 0.639, 18.91], [0.262, 8.514, 23.058], [0.242, 3.451, 20.975], [7.261, 3.271, 23.065], [8.966, 10.029, 20.574], [7.262, 7.079, 24.59], [3.762, 3.266, 23.062], [9.198, 3.414, 18.978], [10.027, 4.034, 14.424], [0.263, 1.826, 24.587], [9.01, 5.931, 24.165], [5.513, 2.153, 22.776], [7.323, 8.76, 20.908], [7.146, 7.002, 18.166], [5.512, 5.93, 24.166], [9.011, 2.154, 22.774], [0.26, 4.635, 24.533], [2.317, 6.16, 17.538], [5.431, 10.402, 17.207], [5.383, 3.462, 18.79], [2.011, 7.4, 22.772], [3.55, 0.689, 20.5], [7.26, 8.52, 23.062], [2.748, 5.176, 16.06], [7.199, 5.069, 17.567], [3.878, 7.539, 18.763], [10.095, 1.788, 16.966], [7.349, 2.179, 19.309], [8.212, 6.135, 11.939], [9.963, 1.941, 14.27], [8.169, 3.318, 15.401], [1.189, 2.886, 11.398], [3.638, 9.409, 17.279], [3.945, 3.27, 11.665], [5.521, 6.624, 14.9], [1.199, 0.204, 13.75], [6.121, 4.937, 15.004], [7.176, 7.93, 14.781], [1.849, 8.449, 19.001], [6.95, 1.695, 16.875], [9.334, 7.542, 15.187], [8.767, 1.554, 15.781], [0.243, 7.261, 18.257], [0.356, 0.743, 20.599], [7.262, 0.78, 20.914], [5.793, 10.071, 15.295], [3.511, 5.789, 20.109]]}, "structure_after_r2SCAN": {"cell_angstrom": [10.5, 10.5, 30.0], "elements": "O Si O O O O O O O O O O O Si Si Si O O Si Si O O O O Si Si O Si Si O Si O Si O O O O Si O Si Si O O O Si O O O O O Si O O O O O O O Si O Si O Si O O Si Si Si Si O O O Hf O O Hf Hf O O O O O O O O O O O O Hf O O O Hf O Hf O O O O O O Hf O Hf O O Hf Hf Hf O O Hf O O O Hf Hf O O O O Hf O Hf Hf O Hf O Hf O Hf O O Hf Hf O O O Hf O O O Hf Ta O Gd O Gd O O O O O O Ta Gd O O O O Ta Ta Gd O O O O", "tags": "011001110001000011001101111100011001001110000010100101100001111000110011111211222221112122211112112122211122112122221122112121221122211222111212111111111111111111111111", "positions_angstrom": [[9.02, 7.674, 6.291], [7.129, 9.464, 14.397], [2.947, 7.501, 10.94], [6.569, 7.898, 8.901], [5.704, 0.952, 7.942], [2.345, 9.022, 12.935], [9.693, 7.917, 13.237], [8.538, 10.153, 14.969], [7.184, 9.766, 6.353], [5.627, 4.313, 5.725], [6.888, 3.154, 7.61], [2.696, 1.237, 12.659], [9.786, 10.264, 6.25], [10.114, 6.482, 6.629], [3.222, 9.884, 6.571], [6.782, 3.162, 5.981], [2.165, 3.011, 18.92], [0.634, 7.627, 15.912], [4.653, 4.762, 6.99], [9.652, 3.538, 6.265], [5.783, 6.044, 10.624], [0.257, 7.145, 10.843], [3.261, 10.345, 8.123], [5.901, 2.795, 9.945], [6.671, 5.69, 11.934], [1.752, 6.772, 10.144], [1.981, 9.824, 10.399], [9.368, 7.345, 11.721], [9.175, 4.836, 8.887], [6.327, 1.685, 5.491], [5.993, 0.391, 6.419], [6.825, 10.168, 10.259], [2.984, 9.032, 11.481], [0.166, 2.249, 6.124], [3.303, 5.57, 6.566], [0.109, 4.742, 12.702], [5.41, 5.811, 7.956], [2.508, 6.942, 6.983], [4.513, 9.638, 11.426], [5.544, 2.914, 11.505], [7.657, 8.938, 9.579], [2.224, 7.022, 8.576], [3.272, 8.268, 6.491], [9.987, 6.098, 8.221], [8.67, 9.215, 6.781], [1.891, 0.118, 5.95], [8.507, 8.367, 10.821], [4.352, 3.371, 7.827], [5.844, 1.417, 12.076], [10.084, 5.055, 5.819], [0.534, 0.724, 6.653], [9.778, 4.312, 10.275], [1.067, 7.062, 6.272], [1.998, 0.437, 18.44], [6.49, 4.068, 12.17], [8.748, 9.251, 8.403], [8.274, 3.358, 5.41], [9.363, 3.619, 7.849], [5.638, 2.512, 8.416], [2.854, 1.665, 9.902], [5.953, 10.349, 11.627], [5.892, 6.584, 13.03], [0.591, 4.325, 11.203], [4.597, 10.316, 5.851], [0.81, 0.624, 8.283], [6.348, 6.304, 9.156], [2.713, 2.242, 11.43], [2.799, 0.07, 17.041], [2.168, 0.381, 9.172], [7.698, 5.417, 9.151], [6.823, 9.676, 12.843], [1.758, 5.18, 10.468], [6.39, 3.633, 16.598], [8.806, 7.748, 17.056], [6.197, 8.819, 18.542], [2.221, 0.474, 24.119], [2.116, 9.727, 20.391], [0.732, 5.584, 19.887], [3.97, 6.872, 24.551], [3.97, 9.679, 24.492], [7.469, 9.681, 24.499], [7.472, 1.623, 24.55], [3.971, 4.43, 24.497], [8.897, 6.304, 19.351], [5.694, 0.734, 19.026], [4.036, 1.212, 17.129], [9.21, 4.477, 22.543], [4.12, 8.551, 20.793], [9.219, 7.198, 22.735], [9.22, 0.476, 24.122], [5.719, 9.725, 22.538], [1.331, 4.194, 15.365], [1.921, 0.096, 15.747], [3.934, 1.946, 19.154], [0.284, 8.56, 20.873], [2.221, 5.724, 24.124], [6.063, 6.318, 19.634], [4.294, 3.933, 16.443], [9.209, 9.725, 22.537], [9.306, 5.687, 15.093], [7.468, 4.432, 24.505], [5.719, 4.476, 22.542], [5.722, 0.475, 24.123], [3.741, 6.245, 14.872], [5.541, 4.612, 20.396], [4.004, 3.19, 20.888], [3.97, 1.62, 24.549], [0.471, 3.061, 23.023], [0.37, 1.804, 19.012], [2.183, 4.392, 20.43], [2.218, 4.472, 22.541], [7.462, 3.732, 20.801], [3.972, 8.31, 23.02], [2.221, 1.946, 22.732], [5.721, 7.197, 22.738], [2.218, 9.721, 22.536], [5.877, 9.768, 20.471], [9.414, 4.655, 20.37], [0.468, 9.68, 24.489], [0.471, 6.872, 24.549], [5.654, 6.924, 16.82], [9.2, 0.47, 18.89], [0.471, 8.309, 23.019], [0.455, 3.255, 20.948], [7.47, 3.066, 23.026], [9.176, 9.854, 20.546], [7.472, 6.874, 24.552], [3.971, 3.061, 23.023], [9.43, 3.27, 18.96], [10.114, 3.99, 14.412], [0.472, 1.621, 24.548], [9.219, 5.726, 24.126], [5.723, 1.948, 22.737], [7.539, 8.569, 20.872], [7.336, 6.843, 18.191], [5.722, 5.725, 24.127], [9.221, 1.949, 22.735], [0.469, 4.43, 24.494], [2.446, 5.994, 17.549], [5.607, 10.279, 17.218], [5.553, 3.316, 18.762], [2.22, 7.195, 22.734], [3.708, 0.534, 20.478], [7.47, 8.315, 23.023], [2.88, 5.042, 16.038], [7.348, 4.929, 17.559], [4.074, 7.362, 18.741], [10.259, 1.679, 16.952], [7.551, 2.022, 19.267], [8.26, 6.107, 11.924], [10.073, 1.912, 14.246], [8.3, 3.25, 15.417], [1.215, 2.868, 11.413], [3.826, 9.293, 17.247], [3.969, 3.272, 11.665], [5.657, 6.558, 14.92], [1.27, 0.133, 13.731], [6.288, 4.873, 15.005], [7.31, 7.874, 14.78], [2.062, 8.316, 19.0], [7.114, 1.574, 16.864], [9.475, 7.5, 15.196], [8.917, 1.472, 15.761], [0.419, 7.129, 18.294], [0.546, 0.571, 20.583], [7.476, 0.581, 20.88], [5.925, 9.997, 15.301], [3.718, 5.588, 20.1]]}, "run_times": ["melt and quench of 2 cells with the learned potential PET-MAD, 64 runs (168 atoms): 2,312 to 5,656 s each on 4 vCPUs (AMD EPYC, Intel Xeon).", "r²SCAN relaxation in VASP, 128 runs (168 atoms): 1,260 to 5,704 s each on 16 vCPUs (AMD EPYC, Intel Xeon).", "HSE06 single point in VASP, 4 runs (168 atoms): 2,047 to 4,325 s each on 16 vCPUs (AMD EPYC)."]}